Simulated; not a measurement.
{"formula": "Na2Co(PO4)F", "space_group": "Pbcn", "property": "relaxed structure and formation energy", "method": {"name": "r²SCAN+U (U = 2.3 eV on Co)", "program": "dft", "known_error": "On oxides and halides with a U in our tests, it missed measured formation enthalpies by 0.03 eV per atom and volumes by 1% on average. Its competing phases and elements may have used any of our builds. Put on one zero, their energies agreed within 0.13 meV per atom in nine of ten, but about one magnetic run in fifty ended in another state."}, "notes": ["A learned potential took the relaxation's first steps, and DFT finished it. No distortion of lower symmetry was looked for, except any that an order of spins or orbitals brings, so the crystal may be unstable against one.", "The hull is built from a list of measured and predicted phases of these elements, in the same method. Most of those were relaxed by a learned potential and then loosely by DFT, which in a few left the potential's cell as it was.", "The energies of the metals with a U, and of O₂, F₂ and Cl₂, each have a shift that is fitted to measured formation enthalpies.", "In our tests on fluorides of Cr and Co, the method favoured the metal's higher valence by about 0.2 eV per metal atom, which bears on the energy above the hull.", "A label such as Na1 counts that element's sites, in the structure's order.", "The formation energy is relative to bcc Na, Co's fitted energy, black P (measured enthalpies usually start from red P or else from white P, which lies higher), O₂'s fitted energy and F₂'s fitted energy.", "Our list of phases has no other structure of this formula, so none was compared.", "In our tests on oxides, the gap in r²SCAN with a U missed measured ones by 0.5 eV on average, and was about as often too wide as too narrow.", "r²SCAN+U can choose the wrong magnetic order, or give one to a crystal that really has none."], "caution": "Some of these results are doubtful; see the notes after them.", "structure": {"cell": {"a": 5.213, "b": 13.775, "c": 11.662}, "sites": [["Na", "8d", 0.2361, 0.2442, 0.1718], ["Na", "8d", 0.244, 0.3762, 0.9156], ["Co", "8d", 0.22, 0.4886, 0.673], ["P", "8d", 0.2052, 0.1187, 0.9118], ["O", "8d", 0.0891, 0.1052, 0.6055], ["O", "8d", 0.1572, 0.4649, 0.3468], ["O", "8d", 0.2089, 0.2829, 0.3667], ["O", "8d", 0.232, 0.3891, 0.5409], ["F", "4c", 0, 0.0965, 0.25], ["F", "4c", 0, 0.6265, 0.25]], "relaxed_in": "r²SCAN+U (U = 2.3 eV on Co)", "before_relaxation": {"source": "a measured one from the Crystallography Open Database", "space_group": "Pbcn", "cell": {"a": 5.247, "b": 13.795, "c": 11.689}, "sites": [["Na", "8d", 0.2379, 0.2452, 0.1713], ["Na", "8d", 0.2446, 0.3763, 0.9169], ["Co", "8d", 0.2218, 0.4888, 0.6744], ["P", "8d", 0.2052, 0.1181, 0.9121], ["O", "8d", 0.0863, 0.1037, 0.6063], ["O", "8d", 0.1499, 0.4638, 0.3473], ["O", "8d", 0.2088, 0.2839, 0.369], ["O", "8d", 0.2327, 0.3911, 0.5398], ["F", "4c", 0, 0.0962, 0.25], ["F", "4c", 0, 0.6254, 0.25]]}}, "values": {"formation_energy_eV_per_atom": -2.407, "energy_above_hull_meV_per_atom": 0, "band_gap_eV": 3.76, "gap_is_direct": true, "least_direct_gap_eV": 3.76, "density_g_per_cm3": 3.47, "volume_Å3_per_atom": 11.63, "magnetic_order": "antiferromagnetic", "kind_of_order_is_decided_in_this_method": false, "net_moment_μB_per_formula_unit": 0.0, "dimensions_of_bonding": 3, "is_polar": false, "nearest_neighbours_Å": {"P–O": 1.52, "Co–O": 2.05, "Co–F": 2.08, "Na–O": 2.28, "Na–F": 2.31}, "neighbours": {"Na1": "2 F at 2.31 and 2.55 Å and 5 O (4 at 2.34 to 2.42 and 1 at 2.98 Å)", "Na2": "5 O at 2.28 to 2.78 Å and 2 F at 2.31 and 2.38 Å", "Co": "4 O at 2.05 to 2.15 Å and 2 F at 2.08 and 2.15 Å [CoO₄F₂ octahedron, angles 75 to 106°]", "P": "4 O at 1.52 to 1.56 Å", "O1": "1 P at 1.56 Å, 1 Co at 2.05 Å (P–O–Co 128°) and 2 Na at 2.39 Å", "O2": "1 P at 1.55 Å, 2 Co at 2.08 and 2.15 Å and 1 Na at 2.38 Å", "O3": "1 P at 1.52 Å and 4 Na (3 at 2.28 to 2.42 and 1 at 2.98 Å)", "O4": "1 P at 1.54 Å, 1 Co at 2.06 Å (P–O–Co 141°) and 3 Na (1 at 2.39, 1 at 2.54 and 1 at 2.78 Å)", "F1": "2 Co at 2.08 Å (111° apart) and 4 Na (2 at 2.38 and 2 at 2.55 Å)", "F2": "2 Co at 2.15 Å and 4 Na at 2.31 Å"}, "shortest_distances_of_other_pairs_Å": {"Co–Co": 2.91, "Na–Co": 3.05, "Na–Na": 3.06, "Na–P": 3.14}, "lowest_mixture_of_other_formulas": [{"formula": "NaCoPO4", "space_group": "Pnma", "share_of_atoms": 0.778, "formation_energy_eV_per_atom": -2.234, "structure_is_from": "the Materials Project"}, {"formula": "NaF", "space_group": "Fm-3m", "share_of_atoms": 0.222, "formation_energy_eV_per_atom": -2.962, "structure_is_from": "the Materials Project"}], "energy_above_that_mixture_meV_per_atom": -12}, "measured": ["Measured at 298 K: a = 5.247 Å, b = 13.795 Å and c = 11.689 Å (Sanz et al., Journal of Materials Chemistry, 2001; COD 7203980). The relaxed volume is 1.0% smaller. In the measured cell, the relaxed fractional coordinates put every atom within 0.05 Å of its measured place.", "Measured: volume 11.75 Å³/atom (298 K, diffraction)."], "notes_on_the_results": {"notes": ["The lowest orders that were compared lie within 1 meV per magnetic atom of each other, so in this method the crystal would order only below about 10 K, if at all, unless other pairs of spins couple more strongly.", "Through its 5 O and 2 F, Na1 shares faces with 5 Na and 1 Co, an edge with 1 P, and corners with 3 Na, 3 Co and 3 P. Through its 5 O and 2 F, Na2 shares faces with 3 Na and 2 Co, edges with 1 Co and 1 P, and corners with 5 Na, 1 Co and 3 P. Through its 4 O and 2 F, Co shares faces with 3 Na and 1 Co, an edge with 1 Na, and corners with 4 Na, 1 Co (Co–F–Co 111°) and 4 P. Through its 4 O, P shares edges with 2 Na, and corners with 6 Na and 4 Co.", "The relaxed crystal is itself among the listed phases, one from the Materials Project, and the Materials Project or the COD lists a sample in its space group.", "The magnetic order is undecided, since the lowest states are too close to rank with confidence.", "The gap depends on the order: in r²SCAN+U and on the same k-points, another state, with a net moment of 1.5 μB per formula unit, has a gap that is 0.07 eV narrower.", "Occupations of the d shells' natural orbitals, out of 1 for each spin, with U = 2.3 eV on Co: Co, majority 1.00 × 5 and minority 1.00 × 2, 0.10, 0.09, 0.03.", "The electrons with a U may settle in several states, and this is the lowest that a search found in this cell.", "The band gap is direct, at the zone-boundary point k = (0, 0, 0.5). The conduction bands are as low at Γ, to within 0.01 eV. Here k is in the reciprocal axes of the conventional cell."]}, "run_times": {"relaxation_and_ground_state": ["The learned potential PET-OMat, first guess at the structure, which DFT may not use (72 atoms): 11 s on 4 vCPUs (AMD EPYC).", "r²SCAN+U single point, 44 runs: from 12 s (72 atoms, 12 k-points, light settings) to 3.1 min (72 atoms, 60 k-points, spin-polarised) on 16 vCPUs, summing to 31 min.", "r²SCAN+U search for the lowest filling of the orbitals, with its SCF unconverged (72 atoms, 4 k-points, spin-polarised, light settings): 6.4 min on 4 vCPUs (AMD EPYC).", "r²SCAN+U relaxation (72 atoms, 12 k-points, spin-polarised, 6 steps): 66 s on 16 vCPUs (AMD EPYC).", "r²SCAN+U search for the lowest filling of the orbitals (72 atoms, 4 k-points, spin-polarised, light settings): 2.9 min on 4 vCPUs (AMD EPYC).", "r²SCAN+U single point with band energies, 2 runs (72 atoms, 60 k-points, spin-polarised): 3.3 min (bands at 33 k-points) and 3.8 min (bands at 57 k-points) on 16 vCPUs (AMD EPYC).", "Together these used 11 vCPU-hours."]}}